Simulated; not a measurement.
{"formula": "Ag6IrCl12", "space_group": "R-3", "property": "one free layer's structure and bands, and the energy to peel it off the crystal", "method": {"name": "r²SCAN+rVV10", "program": "dft", "known_error": "Layers with moments or a Hubbard U are all but untested against measurement, and in our tests of r²SCAN+rVV10 on others its exfoliation energies lay within the wide scatter of measurements for three crystals and 35% under the one measurement for a fourth, and of gapless layers only graphene has been compared, whose work function it put 0.3 eV too low."}, "notes": ["Energies are for each Å² that the layer has in the crystal.", "The layer's values leave out spin–orbit coupling.", "Without a Hubbard U, r²SCAN can turn an insulating oxide or halide with moments into a metal, so the real layer may have a gap.", "The layer was relaxed with about 14 Å of vacuum between its images, keeping its symmetry, and wasn't tested for distortions or unstable vibrations. Its cell is converged to about 0.3% by its stress, with any steps made between relaxations in fixed cells.", "The space group and the ground state are the bulk crystal's, as are the sizes of the errors in the later notes, though their warnings about the method hold for the layer too."], "caution": "Some of these results are doubtful; see the notes after them.", "values": {"exfoliation_energy_meV_per_Å2": null, "exfoliation_energy_without_relaxing_the_layer_meV_per_Å2": 23.0, "layer_band_gap_eV": null, "layer_spacing_in_the_crystal_Å": 3.95, "shortest_contact_between_layers_Å": 3.03}, "structure": {"free_layer": {"layer_group_in_its_standard_setting": "p-3", "cell": {"a": 10.673, "b": 10.673, "gamma": 120.0}, "columns": ["element", "x", "y", "height_Å"], "atoms": [["Ag", 0.1046, 0.7053, -0.105], ["Ag", 0.2947, 0.3993, -0.105], ["Ag", 0.6007, 0.8954, -0.105], ["Ag", 0.3993, 0.1046, 0.105], ["Ag", 0.7053, 0.6007, 0.105], ["Ag", 0.8954, 0.2947, 0.105], ["Ir", 0.0, 0.0, 0.0], ["Cl", 0.2044, 0.1274, -1.342], ["Cl", 0.8726, 0.077, -1.342], ["Cl", 0.923, 0.7956, -1.342], ["Cl", 0.1315, 0.4884, -0.849], ["Cl", 0.3568, 0.8685, -0.849], ["Cl", 0.5117, 0.6432, -0.849], ["Cl", 0.4884, 0.3568, 0.849], ["Cl", 0.6432, 0.1315, 0.849], ["Cl", 0.8685, 0.5117, 0.849], ["Cl", 0.077, 0.2044, 1.342], ["Cl", 0.1274, 0.923, 1.342], ["Cl", 0.7956, 0.8726, 1.342]], "relaxed_in": "r²SCAN+rVV10"}, "bulk_crystal": {"cell": {"a": 11.165, "c": 11.838}, "sites": [["Ag", "18f", 0.0311, 0.2654, 0.6445], ["Ir", "3a", 0, 0, 0], ["Cl", "18f", 0.0143, 0.2, 0.382], ["Cl", "18f", 0.034, 0.1852, 0.8882]], "relaxed_in": "r²SCAN+rVV10", "starting_structure": "a calculated one from the Alexandria database"}}, "ground_state": {"method": "r²SCAN+rVV10", "program": "dft", "energy_above_hull_meV_per_atom": 5, "magnetic_order": "none"}, "notes_on_the_results": {"notes": ["As the free layer relaxes it breaks or forms bonds (Ag–Cl goes from 3.18 to 2.64 Å), so it's no longer the crystal's layer. So the relaxed layer's figures are unreliable, and none is given as a value. Its structure is given as its runs left it.", "Unlike the crystal, the free layer has moments, from a start with parallel spins, which alone was tried.", "The shortest contact between the crystal's layers is Ag–Cl, which may be partly a chemical bond, unlike those in the van der Waals crystals of our tests.", "The remaining notes are on the crystal's structure and ground state.", "The crystal's relaxation moved far from the starting structure.", "In our runs, under 1% of the halogen-rich crystals that began from a measured structure were metals without moments. So the real crystal may distort, split its valences or take moments, and have a gap, though HSE06 seldom opened one in such a metal's own structure."]}, "run_times": {"this_property": ["r²SCAN+rVV10 single point, 12 runs (19 atoms): from 13 s (25 k-points, spin-polarised, cell with vacuum) to 96 s (425 k-points) on 16 vCPUs, summing to 7.9 min.", "r²SCAN+rVV10 relaxation in a fixed cell, 6 runs (19 atoms, 25 k-points, spin-polarised, cell with vacuum): from 25 s to 48 s (both of those: 5 steps) on 16 vCPUs, summing to 3.5 min.", "r²SCAN+rVV10 single point with band energies, 2 runs (19 atoms, 36 k-points, spin-polarised, cell with vacuum): 94 s (bands at 30 k-points) and 2.6 min (bands at 47 k-points) on 16 vCPUs (Intel Xeon).", "Together these used 4.2 vCPU-hours."]}}